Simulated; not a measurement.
{"material": "amorphous SiO₂/largely crystalline HfO₂ with an oxide layer of 75% Sr and 25% Pr", "family": "dipole layers between amorphous silica and largely crystalline hafnia", "design": {"dopant": "Sr", "codopant": "Pr", "share": 25}, "added_cations_1e14_per_cm2": {"Pr": 1.81, "Sr": 5.44}, "method": "Learned potentials made this structure. NEP89 quenched the two films, and PET-MAD relaxed them, and then, with every mass set to 25 u, melted the middle of the stack at 5000 K, held it at 3200 K for 4.5 ps, cooled it to 1400 K in 9 ps and then to 100 K, and relaxed it. r²SCAN in our DFT code at 500 eV (PAW, Γ point, dipole correction) then relaxed it for up to 12 steps, towards 0.12 eV/Å. Atoms tagged 0 stayed where the potentials put them, and those tagged 2 moved as one body. The undoped stacks' and crystalline oxides' values were calculated beforehand in our DFT code, with the same PAW files. A threshold shift is the vacuum step of a blank, which is the same stack with a layer of HfO₂, less this stack's. The learned potential is poor for open 4f shells, so it melted La in place of Pr, and only the DFT relaxation tells the two apart. There Pr is trivalent, with its 4f electrons held in the core, so their levels are left out of the gap.", "check_against_measurements": "This method missed its check: for six elements, differences between mean shifts were 0.32 V off, where 0.25 was allowed and predicting no change gives 0.44. That supports a large change's direction, and not its size. The other quantities are unchecked. No measured shift was compared for Pr. Measured with Sr alone, in other stacks: the most negative of five caps of unknown dose (Kirsch et al., Applied Physics Letters, 2008), whose shifts were 0.25 to 0.6 V in size (Sivasubramani et al., VLSI Symposium 2007).", "limits": "There is no silicon channel, gate metal or fixed charge, and the layer was put at the interface by hand. The potentials have no explicit long-range electrostatics. PET-MAD's energies favour large dipoles more than r²SCAN's do, so it probably exaggerates differences between layers. The slab's free faces can set its gap. The melt's height is fixed by an assumed volume for each oxide, which the added thickness mostly repeats.", "note": "This is one small glass. Its step scatters from glass to glass by 0.6 to 1.2 V, depending on the layer, so only the mean of many is a prediction. A state's shares are as our DFT code divides it among the atoms, and another division would give other shares.", "caution": "Some of these results are doubtful; see the notes after them.", "zero_of_the_shifts": "The blank only adds HfO₂ to HfO₂, which should shift nothing, yet its vacuum step lies 0.26 ± 0.05 V from that of the stack with no layer, for an unknown cause. So the zero of these shifts is unsure by about that much, and those from the blank were mostly more negative than the measured ones.", "threshold_shift_of_all_cells_V": {"mean": -0.888, "standard_error": 0.077, "cells": 127, "mean_from_the_stack_with_no_layer": -0.621}, "r2SCAN": {"vacuum_step_hafnia_less_silica_eV": -0.314, "slab_gap_eV": 4.137, "highest_filled_state_shares": {"Si": 0.01, "O": 0.95, "Hf": 0.01, "Pr": 0.01, "Sr": 0.01}, "lowest_empty_state_shares": {"Si": 0.0, "O": 0.4, "Hf": 0.6, "Pr": 0.0, "Sr": 0.0}, "threshold_shift_V": -1.104, "largest_force_left_eV_per_angstrom": 0.107, "dopants": {"Pr": {"effective_coordination_number": 5.62, "oxygen_bond_angstrom": 2.428, "share_of_its_oxygens_on_Si": 0.58, "share_of_its_oxygens_on_Hf": 0.58}, "Sr": {"effective_coordination_number": 5.36, "oxygen_bond_angstrom": 2.512, "share_of_its_oxygens_on_Si": 0.55, "share_of_its_oxygens_on_Hf": 0.48}}, "Si_O_Si_bridges": 42, "oxygens_on_one_Si": 12, "O_O_bonds": 0}, "structure_from_the_learned_potentials": {"cell_angstrom": [10.5, 10.5, 29.0], "elements": "Si O O Si Si Si Si O O Si Si O Si O O O O O O Si O O Si O O O O Si O Si O Si O O O O O O Si O O O Si O Si O Si Si O Si O Si Si O O Si O O O O O O O Si O Si O O O O O O O O O Hf Hf Hf O O O Hf O Hf O Hf O Hf Hf Hf O O O Hf O O Hf Hf O O Hf Hf O O O Hf O O Hf O O Hf O O O O O Hf Hf O O Hf O O Hf O O Hf Hf O O O O O O O O O O O Hf O O O O Pr O Sr Sr Sr O O O O O O Sr O Sr Pr Sr", "tags": "00011000001101010111011001100101111101110100111110001101111001001010101012121222221222212211211211212121112211121121212211221222211121121121112211111111111111111", "positions_angstrom": [[0.76, 0.581, 5.782], [4.452, 4.374, 7.948], [8.65, 3.185, 6.672], [2.96, 3.114, 13.71], [8.765, 5.418, 9.853], [4.683, 7.5, 6.482], [5.706, 1.906, 5.875], [0.191, 9.733, 6.489], [2.17, 0.05, 5.13], [8.631, 1.666, 6.082], [5.418, 9.303, 10.477], [6.249, 8.138, 11.128], [9.533, 9.768, 7.632], [2.862, 9.603, 14.378], [4.379, 6.017, 5.869], [7.11, 6.624, 13.211], [1.183, 1.844, 6.708], [3.886, 8.606, 10.291], [6.287, 5.442, 15.422], [7.352, 0.352, 12.072], [5.341, 3.475, 5.61], [7.982, 4.478, 10.941], [7.278, 5.317, 14.157], [3.704, 10.429, 7.385], [3.813, 7.754, 7.838], [5.866, 2.969, 10.938], [9.872, 6.411, 10.456], [9.352, 4.511, 7.275], [2.787, 3.875, 5.972], [2.628, 6.233, 13.038], [4.206, 8.718, 5.492], [2.729, 8.265, 15.25], [10.152, 9.927, 9.095], [0.203, 0.876, 11.332], [7.401, 10.278, 13.571], [7.848, 1.92, 12.147], [7.197, 1.58, 5.332], [5.683, 9.986, 9.02], [3.236, 4.391, 9.054], [5.764, 0.066, 11.563], [8.646, 0.603, 7.325], [3.592, 3.822, 10.498], [1.56, 3.396, 6.919], [2.054, 3.38, 8.464], [3.094, 7.593, 9.277], [2.558, 4.616, 13.189], [0.603, 7.407, 10.824], [4.314, 2.45, 10.972], [1.503, 7.796, 9.5], [7.62, 7.162, 7.631], [9.89, 1.242, 5.089], [4.726, 0.668, 8.415], [7.178, 3.33, 11.825], [3.7, 2.234, 12.45], [8.622, 8.436, 7.628], [9.947, 10.176, 10.688], [7.547, 6.407, 9.172], [4.079, 1.399, 9.731], [3.996, 3.228, 14.949], [9.582, 4.357, 8.871], [0.354, 4.46, 6.64], [0.021, 8.782, 11.444], [4.675, 0.869, 5.155], [4.265, 4.461, 6.324], [8.33, 10.158, 10.995], [3.661, 10.243, 5.76], [3.204, 5.967, 9.515], [8.454, 5.859, 7.046], [1.525, 6.668, 11.916], [5.608, 1.663, 7.492], [6.682, 4.103, 13.137], [6.298, 7.531, 6.744], [1.714, 2.253, 14.256], [6.595, 1.537, 23.908], [2.807, 6.039, 17.849], [5.157, 1.536, 22.383], [9.431, 6.842, 19.751], [10.412, 5.031, 22.378], [6.269, 10.285, 22.096], [9.04, 5.03, 23.847], [3.743, 6.791, 21.903], [10.407, 1.535, 22.38], [7.841, 8.342, 19.876], [5.154, 8.537, 22.388], [3.741, 10.289, 21.9], [7.742, 10.284, 23.48], [9.001, 3.276, 21.895], [3.478, 6.597, 19.649], [7.745, 6.783, 23.481], [7.746, 3.28, 23.478], [2.335, 3.07, 18.108], [0.778, 4.877, 16.316], [3.784, 8.541, 23.86], [1.01, 8.828, 18.254], [10.343, 5.114, 20.145], [8.995, 6.786, 21.896], [3.581, 10.284, 19.784], [8.734, 10.228, 19.675], [1.343, 8.536, 23.908], [7.397, 9.98, 17.788], [2.492, 6.786, 23.485], [6.21, 1.301, 18.167], [6.278, 3.284, 22.087], [7.844, 5.791, 19.131], [9.623, 0.556, 15.198], [3.649, 3.13, 19.724], [1.028, 3.283, 22.088], [6.601, 5.032, 23.908], [0.881, 1.552, 18.766], [4.968, 8.435, 20.336], [4.909, 1.447, 20.209], [2.494, 3.283, 23.482], [10.15, 10.359, 18.187], [2.503, 8.418, 19.559], [1.021, 6.785, 22.094], [10.354, 8.662, 20.183], [1.019, 10.286, 22.094], [6.396, 6.949, 19.818], [2.49, 10.287, 23.484], [9.036, 8.536, 23.851], [5.588, 10.421, 15.755], [7.802, 0.102, 15.678], [3.785, 1.536, 23.857], [3.75, 3.282, 21.899], [1.117, 4.79, 18.201], [6.27, 6.786, 22.097], [1.348, 5.033, 23.908], [10.406, 8.536, 22.38], [5.161, 5.033, 22.384], [8.788, 4.978, 14.578], [5.122, 5.302, 20.232], [1.54, 8.47, 16.352], [8.992, 10.286, 21.894], [2.405, 1.526, 20.147], [2.09, 6.961, 14.422], [6.596, 8.535, 23.911], [4.795, 10.268, 18.179], [2.198, 0.054, 18.118], [1.343, 1.539, 23.909], [7.503, 1.303, 19.64], [5.779, 8.787, 16.979], [2.525, 4.872, 20.026], [3.789, 5.034, 23.853], [9.035, 1.53, 23.853], [10.123, 1.356, 20.281], [4.485, 4.889, 16.507], [7.285, 8.465, 15.697], [8.461, 3.478, 19.604], [10.167, 6.722, 15.514], [5.652, 5.889, 11.174], [4.238, 7.887, 15.785], [7.399, 1.867, 16.636], [5.301, 7.087, 18.176], [10.285, 3.092, 18.071], [4.107, 6.757, 12.77], [0.024, 6.963, 18.078], [3.442, 1.001, 15.97], [5.044, 3.046, 18.13], [9.903, 3.025, 15.54], [5.786, 8.39, 13.681], [0.816, 0.184, 13.466]]}, "structure_after_r2SCAN": {"cell_angstrom": [10.5, 10.5, 29.0], "elements": "Si O O Si Si Si Si O O Si Si O Si O O O O O O Si O O Si O O O O Si O Si O Si O O O O O O Si O O O Si O Si O Si Si O Si O Si Si O O Si O O O O O O O Si O Si O O O O O O O O O Hf Hf Hf O O O Hf O Hf O Hf O Hf Hf Hf O O O Hf O O Hf Hf O O Hf Hf O O O Hf O O Hf O O Hf O O O O O Hf Hf O O Hf O O Hf O O Hf Hf O O O O O O O O O O O Hf O O O O Pr O Sr Sr Sr O O O O O O Sr O Sr Pr Sr", "tags": "00011000001101010111011001100101111101110100111110001101111001001010101012121222221222212211211211212121112211121121212211221222211121121121112211111111111111111", "positions_angstrom": [[0.76, 0.581, 5.782], [4.452, 4.374, 7.948], [8.65, 3.185, 6.672], [2.94, 2.921, 13.668], [8.726, 5.37, 9.852], [4.683, 7.5, 6.482], [5.706, 1.906, 5.875], [0.191, 9.733, 6.489], [2.17, 0.05, 5.13], [8.631, 1.666, 6.082], [5.345, 9.248, 10.442], [6.13, 8.027, 11.039], [9.533, 9.768, 7.632], [3.013, 9.293, 14.264], [4.379, 6.017, 5.869], [7.128, 6.408, 13.047], [1.183, 1.844, 6.708], [3.775, 8.653, 10.258], [6.421, 5.277, 15.334], [7.356, 0.185, 11.986], [5.341, 3.475, 5.61], [7.949, 4.352, 10.864], [7.35, 5.137, 14.033], [3.704, 10.429, 7.385], [3.813, 7.754, 7.838], [5.857, 2.85, 10.856], [9.808, 6.362, 10.482], [9.352, 4.511, 7.275], [2.787, 3.875, 5.972], [2.626, 5.997, 12.927], [4.206, 8.718, 5.492], [2.833, 7.955, 15.136], [10.198, 9.908, 9.073], [0.123, 0.783, 11.383], [7.446, 10.053, 13.452], [7.841, 1.751, 12.033], [7.197, 1.58, 5.332], [5.662, 9.963, 9.004], [3.24, 4.381, 9.059], [5.742, -0.033, 11.535], [8.646, 0.603, 7.325], [3.62, 3.794, 10.489], [1.56, 3.396, 6.919], [2.054, 3.38, 8.464], [3.064, 7.57, 9.262], [2.479, 4.387, 13.093], [0.593, 7.299, 10.786], [4.297, 2.388, 10.937], [1.454, 7.68, 9.43], [7.62, 7.162, 7.631], [9.89, 1.242, 5.089], [4.726, 0.668, 8.415], [7.179, 3.171, 11.746], [3.686, 2.09, 12.387], [8.622, 8.436, 7.628], [9.934, 10.086, 10.67], [7.529, 6.375, 9.156], [4.017, 1.363, 9.696], [4.012, 3.046, 14.869], [9.582, 4.357, 8.871], [0.354, 4.46, 6.64], [0.055, 8.692, 11.405], [4.675, 0.869, 5.155], [4.265, 4.461, 6.324], [8.302, 9.99, 10.873], [3.661, 10.243, 5.76], [3.242, 5.954, 9.513], [8.454, 5.859, 7.046], [1.533, 6.499, 11.811], [5.608, 1.663, 7.492], [6.698, 3.894, 13.082], [6.298, 7.531, 6.744], [1.754, 1.984, 14.214], [6.813, 1.108, 23.774], [2.985, 5.622, 17.728], [5.375, 1.107, 22.248], [9.614, 6.424, 19.622], [10.63, 4.602, 22.244], [6.487, 9.856, 21.961], [9.258, 4.601, 23.712], [3.961, 6.362, 21.769], [10.625, 1.106, 22.245], [8.036, 7.918, 19.744], [5.372, 8.108, 22.254], [3.959, 9.86, 21.766], [7.96, 9.855, 23.346], [9.219, 2.847, 21.761], [3.658, 6.185, 19.54], [7.963, 6.354, 23.346], [7.964, 2.852, 23.344], [2.506, 2.677, 17.976], [0.828, 4.544, 16.204], [4.002, 8.112, 23.726], [1.189, 8.433, 18.162], [10.543, 4.696, 19.984], [9.213, 6.357, 21.761], [3.762, 9.866, 19.654], [8.929, 9.804, 19.573], [1.561, 8.107, 23.773], [7.526, 9.592, 17.652], [2.71, 6.357, 23.35], [6.376, 0.873, 18.133], [6.496, 2.855, 21.953], [8.038, 5.369, 18.986], [9.722, 0.214, 15.07], [3.813, 2.726, 19.603], [1.247, 2.854, 21.953], [6.819, 4.603, 23.774], [1.056, 1.146, 18.626], [5.167, 8.008, 20.193], [5.109, 1.023, 20.065], [2.712, 2.854, 23.347], [10.314, 9.943, 18.069], [2.694, 8.008, 19.45], [1.239, 6.356, 21.96], [10.55, 8.243, 20.064], [1.237, 9.858, 21.96], [6.58, 6.522, 19.666], [2.708, 9.858, 23.35], [9.254, 8.107, 23.716], [5.674, 9.967, 15.55], [7.91, -0.247, 15.552], [4.003, 1.107, 23.722], [3.968, 2.853, 21.765], [1.272, 4.385, 18.055], [6.488, 6.357, 21.962], [1.566, 4.604, 23.773], [10.624, 8.107, 22.246], [5.379, 4.604, 22.249], [8.869, 4.759, 14.393], [5.321, 4.882, 20.091], [1.663, 8.157, 16.244], [9.21, 9.857, 21.759], [2.594, 1.117, 20.015], [2.1, 6.712, 14.307], [6.814, 8.106, 23.776], [4.966, 9.851, 18.041], [2.383, -0.352, 18.005], [1.561, 1.11, 23.775], [7.711, 0.88, 19.558], [5.923, 8.38, 16.824], [2.717, 4.464, 19.922], [4.007, 4.605, 23.718], [9.253, 1.101, 23.719], [10.326, 0.944, 20.15], [4.722, 4.522, 16.498], [7.438, 8.126, 15.532], [8.667, 3.056, 19.473], [10.244, 6.443, 15.431], [5.664, 5.735, 11.089], [4.33, 7.521, 15.654], [7.469, 1.485, 16.54], [5.493, 6.665, 18.021], [10.454, 2.67, 17.914], [4.104, 6.52, 12.663], [0.198, 6.588, 17.955], [3.619, 0.72, 15.859], [5.208, 2.648, 18.018], [9.961, 2.731, 15.379], [5.799, 8.19, 13.591], [0.934, -0.114, 13.389]]}, "notes_on_the_results": {"known_limit": "Where our DFT code holds a lanthanide's 4f shell in the core, it uses pslibrary's PAW files with an added f projector. That projector was set by agreement with VASP, so a repeat in VASP isn't wholly independent. "}, "run_times": ["melt and quench of 2 cells with the learned potential PET-MAD, 64 runs (161 atoms): 2,069 to 5,123 s each on 4 vCPUs (AMD EPYC, Intel Xeon).", "r²SCAN relaxation in our DFT code, 127 runs (161 atoms): 134 to 1,292 s each on 16 vCPUs (AMD EPYC, Intel Xeon).", "HSE06 single point in our DFT code, 4 runs (161 atoms): 418 to 782 s each on 16 vCPUs (AMD EPYC, Intel Xeon)."]}